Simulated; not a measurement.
{"formula": "KLiMnI4", "space_group": "I-4", "property": "Bader charges", "method": {"name": "r²SCAN+U+rVV10 (U = 1.7 eV on Mn), with Bader's analysis of the density", "program": "our DFT code", "known_error": "In our tests on over 100 crystals, our DFT code's and VASP's mean charges of an element differed by 0.01 e in the median, and by about 0.3 e at most, in perchlorates, where our DFT code's match a calculation with all the electrons."}, "notes": ["A Bader charge is not an oxidation state: in a salt it's usually smaller, and in an alloy it also counts how the atoms share the space.", "Our own script averages the atoms' charges, and gives any maximum of the density on a bond between two like atoms of a non-metal or metalloid to those atoms.", "The values leave out spin–orbit coupling.", "The remaining notes are on the crystal's structure and ground state.", "In our tests on five chlorides and bromides, the gap in r²SCAN with a U was up to 1.5 eV too narrow.", "With spin–orbit coupling a gap in r²SCAN+U+rVV10 is usually too narrow, so it needn't be nearer the real one than the gap without.", "r²SCAN+U+rVV10 can choose the wrong magnetic order, or give one to a crystal that really has none."], "caution": "The crystal's structure or ground state is in some doubt; see the notes after the results.", "structure": {"cell": {"a": 7.753, "c": 9.063}, "sites": [["K", "2a", 0, 0, 0], ["Li", "2b", 0, 0, 0.5], ["Mn", "2c", 0, 0.5, 0.25], ["I", "8g", 0.1984, 0.2254, 0.3436]], "relaxed_in": "r²SCAN+U+rVV10 (U = 1.7 eV on Mn)", "starting_structure": "a calculated one from the Alexandria database"}, "values": {"mean_charges_e": {"K": 0.84, "Li": 0.89, "Mn": 1.18, "I": -0.73}, "mean_basin_volumes_Å3": {"K": 22.9, "Li": 4.0, "Mn": 17.8, "I": 54.9}}, "ground_state": {"method": "r²SCAN+U+rVV10", "program": "our DFT code", "energy_above_hull_meV_per_atom": 58, "magnetic_order": "antiferromagnetic"}, "repeats": [{"of": "Bader's analysis", "report": ["The program critic2 divided VASP's r²SCAN+U+rVV10 density of our DFT code's structure among the atoms by Bader's method.", "Bader charges, in e, as each element's mean: K +0.84, Li +0.89, Mn +1.17 and I −0.73."]}], "notes_on_the_results": {"notes": ["The basins leave out 3% of the cell, where the density is under 0.001 electrons per bohr³.", "The remaining notes are on the crystal's structure and ground state.", "The crystal's relaxation moved far from the starting structure.", "The spins lie 7.1 Å or more apart and hardly couple, so they would be paramagnetic at all but the lowest temperatures."]}, "run_times": {"this_property": ["Our DFT code, r²SCAN+U+rVV10 single point with Bader charges (14 atoms, 72 k-points, spin-polarised): 72 s on 16 vCPUs (Intel Xeon)."]}}